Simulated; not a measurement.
{"formula": "AgAu2Sn8", "space_group": "C2/m", "property": "relaxed structure and formation energy", "method": {"name": "r²SCAN", "program": "dft", "known_error": "On alloys and other crystals with few anions or none in our tests, it missed measured formation enthalpies by 0.05 eV per atom and volumes by 1.5% on average. Its competing phases and elements may have used any of our builds. Put on one zero, their energies agreed within 0.13 meV per atom in nine of ten, but about one magnetic run in fifty ended in another state."}, "notes": ["The values with spin–orbit coupling rest on a further run, with no atom moved. All the others leave it out.", "The hull is built from a list of measured and predicted phases of these elements, in the same method. Most of those were relaxed by a learned potential and then loosely by DFT, which in a few left the potential's cell as it was.", "In our tests the cohesive energies of 22 transition metals missed by 0.4 eV per atom on average, and a compound carries its elements' errors in proportion.", "The states at the Fermi level are averaged over about 0.1 eV.", "A label such as Sn1 counts that element's sites, in the structure's order.", "The formation energy is relative to fcc Ag, fcc Au and grey Sn.", "Our list of phases has no other structure of this formula, so none was compared.", "r²SCAN puts grey tin, the reference for Sn, about 0.1 eV per atom too far below white tin, the metal (against the real difference in Mehl et al., arXiv:2010.07168). So a metal's formation energy can be about 0.1 eV too high for each Sn atom, as our fit to measured intermetallics also finds, with a wide scatter. That changes its energy above the hull only where elemental Sn is a competing phase."], "values": {"formation_energy_eV_per_atom": 0.083, "energy_above_hull_meV_per_atom": 135, "cohesive_energy_eV_per_atom": 3.17, "band_gap_eV": 0.0, "states_at_fermi_level_per_eV_per_atom": 0.42, "unenhanced_sommerfeld_coefficient_mJ_per_K2_per_mol_of_atoms": 0.99, "density_g_per_cm3": 8.75, "volume_Å3_per_atom": 25.03, "magnetic_order": "none", "formation_energy_with_spin_orbit_eV_per_atom": 0.084, "band_gap_with_spin_orbit_eV": 0.0, "states_at_fermi_level_with_spin_orbit_per_eV_per_atom": 0.42, "dimensions_of_bonding": 3, "is_polar": false, "nearest_neighbours_Å": {"Au–Sn": 2.83, "Ag–Sn": 2.9}, "neighbours": {"Ag": "8 Sn (6 at 2.90 and 2 at 3.16 Å) [distorted cube]", "Au": "8 Sn at 2.83 to 3.06 Å", "Sn1": "2 Au at 2.98 Å, 1 Ag at 3.16 Å and 7 Sn (4 at 3.29, 1 at 3.34 and 2 at 3.54 Å)", "Sn2": "1 Ag at 2.90 Å, 2 Au at 3.06 Å and 6 Sn at 3.22 to 3.34 Å", "Sn3": "3 Au (1 at 2.84 and 2 at 2.90 Å) and 7 Sn at 3.22 to 3.57 Å", "Sn4": "1 Au at 2.83 Å, 2 Ag at 2.90 Å and 7 Sn (1 at 3.24, 4 at 3.29 and 2 at 3.33 Å)"}, "lowest_mixture_of_other_formulas": [{"formula": "Au2Sn3", "space_group": "Pnma", "share_of_atoms": 0.455, "formation_energy_eV_per_atom": -0.115, "structure_is_from": "our own calculations"}, {"formula": "Sn", "share_of_atoms": 0.455}, {"formula": "Ag", "share_of_atoms": 0.091}], "energy_above_that_mixture_meV_per_atom": 135}, "structure": {"cell": {"a": 19.546, "b": 4.213, "c": 6.748, "beta": 97.66}, "sites": [["Ag", "2a", 0, 0, 0], ["Au", "4i", 0.3274, 0, 0.3366], ["Sn", "4i", 0.0918, 0, 0.4219], ["Sn", "4i", 0.1472, 0, 0.9749], ["Sn", "4i", 0.2757, 0, 0.7104], ["Sn", "4i", 0.467, 0, 0.2663]], "relaxed_in": "r²SCAN", "before_relaxation": {"source": "a calculated one from the Alexandria database", "space_group": "C2/m", "cell": {"a": 19.397, "b": 4.266, "c": 6.853, "beta": 98.44}, "sites": [["Ag", "2a", 0, 0, 0], ["Au", "4i", 0.3225, 0, 0.3087], ["Sn", "4i", 0.0958, 0, 0.4371], ["Sn", "4i", 0.1494, 0, 0.9754], ["Sn", "4i", 0.2808, 0, 0.7019], ["Sn", "4i", 0.4694, 0, 0.2664]]}}, "notes_on_the_results": {"notes": ["DFT reaches this structure both by itself and after a learned potential has taken the relaxation's first steps. No distortion of lower symmetry was looked for, except any that an order of spins or orbitals brings, so the crystal may be unstable against one.", "No moments survive from a start with parallel spins."]}, "run_times": {"relaxation_and_ground_state": ["The learned potential PET-MAD, first guess at the structure, which DFT may not use (11 atoms): 14 s on 4 vCPUs (AMD EPYC).", "r²SCAN single point, 3 runs (11 atoms): from 20 s (36 k-points, spin-polarised) to 25 s (144 k-points, light settings) on 4 vCPUs (Intel Xeon), summing to 67 s.", "r²SCAN single point, 2 runs (11 atoms): 7 s (144 k-points, spin-polarised, light settings) and 14 s (336 k-points) on 16 vCPUs (AMD EPYC).", "r²SCAN relaxation, 4 runs (11 atoms): from 12 s (60 k-points, 6 steps) to 71 s (336 k-points, 10 steps) on 16 vCPUs, summing to 2.3 min.", "r²SCAN single point with band energies (11 atoms, 200 k-points, bands at 254 k-points): 18 s on 16 vCPUs (AMD EPYC).", "r²SCAN single point with density of states (11 atoms, 100 k-points, 800-point k-mesh for the density of states): 10 s on 16 vCPUs (AMD EPYC).", "r²SCAN+SOC single point with density of states (11 atoms, 100 k-points, 800-point k-mesh for the density of states): 1.8 min on 16 vCPUs (Intel Xeon).", "Together these used 84 vCPU-minutes."]}}